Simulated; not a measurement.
{"formula": "Zr5Ga2Sn2", "space_group": "Cmce", "property": "optical response and colour of a metal", "method": {"name": "r²SCAN", "program": "dft", "known_error": "In our tests on 21 metals, its reflectance near 633 nm missed the measured one by 4 percentage points in the median, but by 19 to 28 in copper, TiN and AuAl₂, and in an earlier test by 38 in VN."}, "notes": ["The spectrum is that of independent particles, without local fields or spin–orbit coupling. The free electrons' damping isn't calculated, but taken as 0.1 eV. The transitions between bands are smeared by 0.1 eV, and their lifetimes, which would smooth peaks and dips, are left out.", "A reflectance is a flat surface's at normal incidence, and the colour is that of its mirror reflection in daylight. They and ε are means over polarisations. The film is free-standing and has that mean ε, and the sunlight is AM1.5G. The sphere is far smaller than the wavelength, and a value for a range is a mean over photon energy.", "The lowest plasmon is taken as the first energy at which ε₁ rises through zero with an ε₂ under 2, or under 5 if that zero is sharp. The strongest peak of energy loss can lie far higher. Over 8 eV ε₁ often grazes zero, so the plasmon can be many eV wide, and another zero could have counted. Its energy hasn't been tested against measurement."], "structure": {"cell": {"a": 14.257, "b": 7.433, "c": 7.384}, "sites": [["Zr", "4a", 0, 0, 0], ["Zr", "16g", 0.1259, 0.1735, 0.3253], ["Ga", "8f", 0, 0.1262, 0.625], ["Sn", "8d", 0.212, 0, 0]], "relaxed_in": "r²SCAN", "starting_structure": "a calculated one from the Alexandria database"}, "values": {"unscreened_plasma_energy_of_free_electrons_eV": 2.35, "least_unscreened_plasma_energy_over_polarisations_eV": 1.5, "polarisation_of_plasmon_and_onset": "along c", "lowest_plasmon_eV": 15.92, "interband_onset_eV": null, "reflectance_percent": {"450 nm": 44, "550 nm": 45, "633 nm": 46, "650 nm": 46}, "permittivity_at_633_nm": {"ε1": 3.8, "ε2": 16}, "interband_ε2": {"0.5 eV": 53, "0.75 eV": 29, "1 eV": 30, "1.25 eV": 26, "1.5 eV": 21, "2 eV": 16, "3 eV": 13, "5 eV": 10}, "colour_CIELAB": {"L*": 73, "a*": 1, "b*": 2, "C*": 2}, "sunlight_absorbed_by_an_opaque_piece_percent": 49, "daylight_through_a_10_nm_film_percent": 30, "width_of_hyperbolic_range_eV": 0.0, "absorption_of_a_small_sphere_in_water_um2_per_um3": {"400 to 700 nm": 15, "700 to 1350 nm": 6.0}, "mean_interband_ε2_from_800_to_2500_nm": 30}, "ground_state": {"method": "r²SCAN", "program": "dft", "energy_above_hull_meV_per_atom": 92, "magnetic_order": "none"}, "notes_on_the_results": {"notes": ["The free electrons' plasma energy is 2.35 eV (1.5 along a, 2.5 along b and 2.8 along c). The plasmon is given for light polarised along c, where the crystal conducts best. That polarisation's ε₁ first rises through zero at 0.72 eV, but with an ε₂ of 29 that is too damped to count as a plasmon. The lowest zero that is sharp, or has little loss, is the plasmon at 15.92 eV.", "For light polarised along c, the ε₂ of the transitions between bands is already over 1 at 0.3 eV, the lowest energy that is looked at, so no onset is given. A clear window, in which it stays under 1 just above the plasmon, is looked for only where the plasmon lies under 5 eV.", "At 633 nm, depending on the polarisation, it reflects 47% along a, 48% along b and 44% along c, a contrast of 5 points by the unrounded values.", "The absorption of a small sphere of it in water has no strong, clear peak between 0.5 and 5 eV, but rises to 46 μm² per μm³ by 5 eV. The sphere's plasmon needs ε₁ near −3.5 and a small ε₂.", "From 3.86 eV to 4.39 eV, ε₁ is negative for one polarisation and positive for another, and that is the widest of several such stretches. But to count as hyperbolic it has to be larger in size than ε₂ in both, and no such range is 0.05 eV wide. Within that stretch it comes nearest at 4.08 eV, where ε is −0.64 + 11i along a, 2.3 + 9.9i along b and 2.7 + 9.5i along c."]}, "run_times": {"this_property": ["r²SCAN single point with independent-particle optics (18 atoms, 144 k-points, 36-point k-mesh for the optics, 277 bands, k·p interpolation between the k-points): 62 s on 16 vCPUs (Intel Xeon)."]}}